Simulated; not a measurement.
{"formula": "NaMgSbS3", "space_group": "P2_1/m", "property": "band gap", "method": {"name": "HSE06, without phonons or spin–orbit coupling, but for the values that name the coupling", "program": "dft", "known_error": "In our tests on 150 semiconductors to which it gave 1 to 4 eV, HSE06 missed the measured gap by 0.3 eV on average, and was up to about 1 eV too narrow in ionic ones."}, "notes": ["HSE06's band edges were sought on its k-mesh, at points where the ground state's bands lie at or near their edges, and where its own levels pointed to a narrower gap. So a place that symmetry doesn't fix is usually taken from those bands, and is only rough.", "The change that spin–orbit coupling makes to the gap is from HSE06 made self-consistent with it.", "In our tests on 16 gaps under 4 eV, HSE06 with the coupling was 0.2 eV narrower than measured on average, and it can be 1 eV narrower in an ionic crystal.", "Coordinates of k are in the reciprocal axes of the conventional cell."], "caution": "The crystal's structure or ground state is in some doubt; see the notes after the results.", "structure": {"cell": {"a": 6.761, "b": 3.832, "c": 9.616, "beta": 90.7}, "sites": [["Na", "2e", 0.0887, 0.25, 0.1794], ["Mg", "2e", 0.7404, 0.25, 0.4978], ["Sb", "2e", 0.3977, 0.25, 0.8244], ["S", "2e", 0.4166, 0.25, 0.3508], ["S", "2e", 0.7482, 0.25, 1.0165], ["S", "2e", 1.1021, 0.25, 0.6463]], "relaxed_in": "r²SCAN+rVV10", "starting_structure": "a calculated one from the Alexandria database"}, "values": {"band_gap_eV": 1.95, "gap_type": "indirect", "valence_top_at": "near k = (0.5, 0.11, 0)", "conduction_bottom_at": "zone-boundary point k = (0, 0, 0.5)", "least_direct_gap_eV": 2.08, "least_direct_gap_at": "zone-boundary point k = (0, 0, 0.5)", "band_gap_with_spin_orbit_eV": 1.84, "least_direct_gap_with_spin_orbit_eV": 1.97}, "ground_state": {"method": "r²SCAN+rVV10", "program": "dft", "energy_above_hull_meV_per_atom": 58, "band_gap_eV": 1.6, "band_gap_with_spin_orbit_eV": 1.5, "magnetic_order": "none"}, "notes_on_the_results": {"notes": ["The remaining notes are on the crystal's structure and ground state.", "The crystal's relaxation moved far from the starting structure."]}, "run_times": {"this_property": ["HSE06 single point with band energies, 2 runs (12 atoms): 11 s (18 k-points, bands at 3 k-points) and 19 s (36 k-points, bands at 4 k-points) on 16 vCPUs (Intel Xeon).", "HSE06+SOC single point with band energies (12 atoms, 18 k-points, bands at 3 k-points): 1.8 min on 16 vCPUs (Intel Xeon).", "Together these used 37 vCPU-minutes."]}}